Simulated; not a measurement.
{"material": "monolayer MoSi₂N₄ on ZrC(100)", "family": "contacts to monolayer semiconductors", "design": {"channel": "MoSi2N4", "contact": "ZrC", "face": null}, "system": "monolayer MoSi₂N₄ on ZrC(100)", "channel": "MoSi₂N₄", "contact": "ZrC", "contact_structure": "rock salt", "contact_face": "(100)", "method": "One unstrained sheet on a slab of the contact, relaxed in r²SCAN+rVV10 by our DFT code, with 0.1 eV of Gaussian smearing, from a structure that the learned potential PET-MAD had chosen and relaxed. The free sheet's HSE06 band edges, with spin–orbit shifts from r²SCAN in VASP, are placed by the electrostatic potential at the sheet's innermost atoms. The values are the cells' weighted mean.", "check_against_measurements": {"summary": "Against published spectra of 18 monolayers on clean conductors (such as those of Bruix et al.), hole barriers were 0.20 eV off (root mean square, and 0.64 at worst), and the change from one channel to another 0.13 eV off, while three monolayer transistors' electron barriers (Xing et al. and Liu et al.) were 0.16 to 0.63 eV under the calculated ones. The change from one contact to another is much less sure: in those spectra it was 0.23 eV off, no better than predicting no change (0.20), and in devices, mostly of thicker flakes that were calculated as one sheet, it was 0.34 eV off against 0.42, a gain that rests on one laboratory's series, with only 5 of 14 large calculated changes measured at half their size or more. One more measured contact gave no result, as its relaxation didn't settle. A later comparison, with one spectrum each of MoSSe, WSSe, PtTe₂, phosphorene, arsenene and PbI₂ (such as that of Sakano et al.), was worse: their hole barriers were 0.38 eV off (0.73 for phosphorene), and a change of channel 0.41 eV, against 0.73 for predicting none. Beyond those, only the dichalcogenides of Mo and W, PtSe₂, InSe and GaSe were compared. The other properties, the metallic compounds and most of the other contacts weren't.", "properties": {"electron barrier": {"bar": "missed, with an error of 0.23 eV in a change of contact in spectra, against 0.20 for predicting no change, though it met the bar in devices and, over all the spectra, for a change of channel", "least_change_taken_as_resolved": "0.45 eV"}, "hole barrier": {"bar": "missed, with an error of 0.23 eV in a change of contact in spectra, against 0.20 for predicting no change, though it met the bar in devices and, over all the spectra, for a change of channel", "least_change_taken_as_resolved": "0.45 eV"}}, "failed": {"a barrier's change between two contacts, against spectra": "an error in a change of 0.23 eV, against a bar of 0.40 and 0.20 for predicting no change, though it beat that against devices"}}, "limits": "This is an ideal, clean and static contact to an undoped sheet, unlike a metal that is evaporated straight onto one. The free sheet's edges are moved rigidly, which leaves out the contact's screening of the gap and the mixing of their states. Barriers read from transistors can be far lower. Only pure Fe, Co and Ni have spin, and no charge density wave is looked for, though a contact's free top layer can relax into one. The sheet can shift one thin slab's work function by up to about 0.3 eV.", "definitions": "The electron barrier is the sheet's conduction edge less the Fermi level, and the hole barrier the Fermi level less its valence edge. The spacing is between the two facing planes of atoms. The work of separation parts the two without letting either relax.", "free_sheet": {"structure": "MoSi₂N₄ type (α₁)", "lattice_A": [2.889, 2.889], "ionisation_energy_eV": 5.873, "electron_affinity_eV": 3.496}, "values": {"electron_barrier_eV": 0.154, "hole_barrier_eV": 2.223, "work_function_of_slab_underside_eV": 3.999, "vacuum_level_change_on_adding_sheet_eV": -0.351, "rigid_work_of_separation_J_per_m2": 0.4, "spacing_between_outer_planes_A": 3.334}, "cells": [{"contact_thickness": "4 planes", "contact_strains": [0.0095, -0.0287], "area_A2": 108.44, "weight": 0.5, "values": {"electron_barrier_eV": 0.108, "hole_barrier_eV": 2.269, "work_function_of_slab_underside_eV": 3.918, "vacuum_level_change_on_adding_sheet_eV": -0.317, "rigid_work_of_separation_J_per_m2": 0.401, "spacing_between_outer_planes_A": 3.312}, "largest_force_eV_per_A": 0.012, "structure_from_learned_potential": {"cell_A": [[-2.889, 10.009, 0.0], [-10.113, -2.502, 0.0], [0.0, 0.0, 31.128]], "symbols": ["Mo", "N", "Si", "N", "N", "Si", "N", "Mo", "N", "Si", "N", "N", "Si", "N", "Mo", "N", "Si", "N", "N", "Si", "N", "Mo", "N", "Si", "N", "N", "Si", "N", "Mo", "N", "Si", "N", "N", "Si", "N", "Mo", "N", "Si", "N", "N", "Si", "N", "Mo", "N", "Si", "N", "N", "Si", "N", "Mo", "N", "Si", "N", "N", "Si", "N", "Mo", "N", "Si", "N", "N", "Si", "N", "Mo", "N", "Si", "N", "N", "Si", "N", "Mo", "N", "Si", "N", "N", "Si", "N", "Mo", "N", "Si", "N", "N", "Si", "N", "Mo", "N", "Si", "N", "N", "Si", "N", "Mo", "N", "Si", "N", "N", "Si", "N", "Mo", "N", "Si", "N", "N", "Si", "N", "Zr", "Zr", "Zr", "Zr", "Zr", "Zr", "Zr", "Zr", "Zr", "Zr", "C", "C", "C", "C", "C", "C", "C", "C", "C", "C", "Zr", "Zr", "Zr", "Zr", "Zr", "Zr", "Zr", "Zr", "Zr", "Zr", "C", "C", "C", "C", "C", "C", "C", "C", "C", "C", "Zr", "Zr", "Zr", "Zr", "Zr", "Zr", "Zr", "Zr", "Zr", "Zr", "C", "C", "C", "C", "C", "C", "C", "C", "C", "C", "Zr", "Zr", "Zr", "Zr", "Zr", "Zr", "Zr", "Zr", "Zr", "Zr", "C", "C", "C", "C", "C", "C", "C", "C", "C", "C"], "positions_A": [[-11.664, 8.455, 20.608], [-11.666, 10.122, 21.87], [-11.671, 10.119, 23.608], [-10.227, 9.284, 24.108], [-11.661, 10.13, 19.322], [-11.679, 10.122, 17.599], [-10.225, 9.292, 17.03], [-13.109, 10.956, 20.619], [-13.109, 12.625, 21.876], [-13.115, 12.622, 23.613], [-11.67, 11.787, 24.111], [-13.114, 12.628, 19.345], [-13.129, 12.626, 17.63], [-11.689, 11.801, 17.05], [-14.556, 13.456, 20.631], [-14.553, 15.127, 21.884], [-14.559, 15.125, 23.619], [-13.113, 14.29, 24.116], [-14.566, 15.124, 19.37], [-14.574, 15.125, 17.664], [-13.145, 14.3, 17.091], [-8.787, 8.453, 20.605], [-8.789, 10.121, 21.867], [-8.785, 10.119, 23.603], [-7.342, 9.285, 24.115], [-8.797, 10.12, 19.338], [-8.778, 10.125, 17.625], [-7.323, 9.308, 17.142], [-10.229, 10.957, 20.604], [-10.231, 12.625, 21.862], [-10.229, 12.621, 23.6], [-8.786, 11.787, 24.111], [-10.235, 12.621, 19.321], [-10.22, 12.619, 17.602], [-8.756, 11.792, 17.114], [-11.67, 13.46, 20.601], [-11.672, 15.126, 21.861], [-11.673, 15.123, 23.6], [-10.23, 14.289, 24.107], [-11.669, 15.126, 19.31], [-11.666, 15.117, 17.586], [-10.199, 14.286, 17.072], [-13.111, 15.962, 20.601], [-13.114, 17.628, 21.864], [-13.116, 17.625, 23.603], [-11.673, 16.79, 24.106], [-13.106, 17.634, 19.308], [-13.116, 17.622, 17.58], [-11.651, 16.789, 17.04], [-5.895, 8.454, 20.623], [-5.9, 10.121, 21.887], [-5.896, 10.122, 23.622], [-4.45, 9.29, 24.127], [-5.882, 10.129, 19.364], [-5.881, 10.13, 17.644], [-4.44, 9.282, 17.139], [-7.34, 10.957, 20.615], [-7.346, 12.624, 21.881], [-7.341, 12.623, 23.616], [-5.896, 11.791, 24.125], [-7.331, 12.633, 19.354], [-7.326, 12.64, 17.635], [-5.88, 11.802, 17.135], [-8.786, 13.459, 20.607], [-8.791, 15.125, 21.874], [-8.786, 15.125, 23.61], [-7.341, 14.292, 24.121], [-8.785, 15.134, 19.346], [-8.774, 15.146, 17.628], [-7.326, 14.317, 17.134], [-10.231, 15.959, 20.605], [-10.235, 17.627, 21.87], [-10.23, 17.626, 23.606], [-8.786, 16.793, 24.118], [-10.237, 17.629, 19.344], [-10.222, 17.642, 17.631], [-8.772, 16.824, 17.134], [-3.002, 8.449, 20.642], [-2.997, 10.122, 21.892], [-3.002, 10.122, 23.625], [-1.555, 9.287, 24.122], [-3.013, 10.113, 19.393], [-3.01, 10.114, 17.695], [-1.587, 9.283, 17.138], [-4.449, 10.952, 20.646], [-4.445, 12.625, 21.895], [-4.448, 12.625, 23.628], [-3.0, 11.791, 24.126], [-4.454, 12.616, 19.398], [-4.446, 12.613, 17.699], [-3.021, 11.768, 17.173], [-5.895, 13.455, 20.642], [-5.894, 15.127, 21.894], [-5.894, 15.127, 23.627], [-4.446, 14.295, 24.128], [-5.89, 15.12, 19.388], [-5.884, 15.116, 17.684], [-4.454, 14.263, 17.167], [-7.34, 15.959, 20.631], [-7.342, 17.628, 21.891], [-7.34, 17.629, 23.625], [-5.892, 16.797, 24.128], [-7.33, 17.63, 19.375], [-7.327, 17.628, 17.663], [-5.893, 16.772, 17.156], [-5.627, 8.254, 14.036], [-3.758, 5.504, 14.03], [-1.885, 2.754, 14.024], [0.005, -0.008, 14.028], [-8.396, 6.521, 14.048], [-6.516, 3.77, 14.032], [-4.625, 1.005, 14.035], [-11.105, 4.734, 14.028], [-9.226, 1.986, 14.048], [-7.367, -0.75, 14.052], [-9.666, -0.242, 14.021], [-10.678, 7.012, 14.016], [-8.809, 4.261, 14.015], [-6.938, 1.507, 14.014], [-2.312, 0.501, 14.009], [-3.325, 7.765, 14.012], [-11.552, 2.512, 14.014], [-5.058, -1.255, 14.018], [-6.063, 5.996, 14.014], [-4.181, 3.245, 14.012], [-2.311, 0.5, 11.717], [-3.323, 7.757, 11.717], [-11.557, 2.502, 11.717], [-9.679, -0.25, 11.717], [-5.056, -1.251, 11.717], [-6.068, 6.005, 11.717], [-4.19, 3.253, 11.717], [-10.69, 7.006, 11.717], [-8.812, 4.254, 11.717], [-6.934, 1.501, 11.717], [-9.246, 2.002, 11.748], [-7.368, -0.751, 11.748], [-8.379, 6.506, 11.748], [-6.501, 3.753, 11.748], [-1.878, 2.752, 11.748], [-10.112, -2.502, 11.748], [-11.124, 4.754, 11.748], [-4.623, 1.001, 11.748], [-5.634, 8.257, 11.748], [-3.756, 5.505, 11.748], [-1.878, 2.752, 9.382], [-10.112, -2.502, 9.382], [-11.124, 4.754, 9.382], [-9.246, 2.002, 9.382], [-4.623, 1.001, 9.382], [-5.634, 8.257, 9.382], [-3.756, 5.505, 9.382], [-7.368, -0.751, 9.382], [-8.379, 6.506, 9.382], [-6.501, 3.753, 9.382], [-8.812, 4.254, 9.338], [-6.934, 1.501, 9.338], [-5.056, -1.251, 9.338], [-6.068, 6.005, 9.338], [-11.557, 2.502, 9.338], [-9.679, -0.25, 9.338], [-10.69, 7.006, 9.338], [-4.19, 3.253, 9.338], [-2.311, 0.5, 9.338], [-3.323, 7.757, 9.338], [-1.445, 5.004, 7.072], [-9.679, -0.25, 7.072], [-10.69, 7.006, 7.072], [-8.812, 4.254, 7.072], [-4.19, 3.253, 7.072], [-2.311, 0.5, 7.072], [-3.323, 7.757, 7.072], [-6.934, 1.501, 7.072], [-5.056, -1.251, 7.072], [-6.068, 6.005, 7.072], [-8.379, 6.506, 7.0], [-6.501, 3.753, 7.0], [-4.623, 1.001, 7.0], [-5.634, 8.257, 7.0], [-11.124, 4.754, 7.0], [-9.246, 2.002, 7.0], [-7.368, -0.751, 7.0], [-3.756, 5.505, 7.0], [-1.878, 2.752, 7.0], [0.0, 0.0, 7.0]]}, "structure_after_dft": {"cell_A": [[-2.889, 10.009, 0.0], [-10.113, -2.502, 0.0], [0.0, 0.0, 31.128]], "symbols": ["Mo", "N", "Si", "N", "N", "Si", "N", "Mo", "N", "Si", "N", "N", "Si", "N", "Mo", "N", "Si", "N", "N", "Si", "N", "Mo", "N", "Si", "N", "N", "Si", "N", "Mo", "N", "Si", "N", "N", "Si", "N", "Mo", "N", "Si", "N", "N", "Si", "N", "Mo", "N", "Si", "N", "N", "Si", "N", "Mo", "N", "Si", "N", "N", "Si", "N", "Mo", "N", "Si", "N", "N", "Si", "N", "Mo", "N", "Si", "N", "N", "Si", "N", "Mo", "N", "Si", "N", "N", "Si", "N", "Mo", "N", "Si", "N", "N", "Si", "N", "Mo", "N", "Si", "N", "N", "Si", "N", "Mo", "N", "Si", "N", "N", "Si", "N", "Mo", "N", "Si", "N", "N", "Si", "N", "Zr", "Zr", "Zr", "Zr", "Zr", "Zr", "Zr", "Zr", "Zr", "Zr", "C", "C", "C", "C", "C", "C", "C", "C", "C", "C", "Zr", "Zr", "Zr", "Zr", "Zr", "Zr", "Zr", "Zr", "Zr", "Zr", "C", "C", "C", "C", "C", "C", "C", "C", "C", "C", "Zr", "Zr", "Zr", "Zr", "Zr", "Zr", "Zr", "Zr", "Zr", "Zr", "C", "C", "C", "C", "C", "C", "C", "C", "C", "C", "Zr", "Zr", "Zr", "Zr", "Zr", "Zr", "Zr", "Zr", "Zr", "Zr", "C", "C", "C", "C", "C", "C", "C", "C", "C", "C"], "positions_A": [[-11.68, 8.442, 20.694], [-11.679, 10.11, 21.939], [-11.682, 10.109, 23.675], [-10.238, 9.274, 24.169], [-11.68, 10.113, 19.439], [-11.69, 10.108, 17.7], [-10.239, 9.278, 17.18], [-13.124, 10.944, 20.7], [-13.122, 12.612, 21.943], [-13.126, 12.612, 23.678], [-11.682, 11.777, 24.171], [-13.128, 12.613, 19.451], [-13.138, 12.612, 17.718], [-11.694, 11.784, 17.192], [-14.57, 13.445, 20.707], [-14.566, 15.115, 21.948], [-14.57, 15.114, 23.682], [-13.125, 14.28, 24.174], [-14.576, 15.112, 19.465], [-14.582, 15.113, 17.738], [-13.144, 14.284, 17.216], [-8.795, 8.442, 20.692], [-8.797, 10.109, 21.938], [-8.794, 10.109, 23.673], [-7.351, 9.275, 24.174], [-8.798, 10.109, 19.447], [-8.791, 10.112, 17.714], [-7.342, 9.285, 17.241], [-10.239, 10.945, 20.691], [-10.24, 12.612, 21.936], [-10.239, 12.611, 23.672], [-8.796, 11.777, 24.171], [-10.241, 12.611, 19.44], [-10.236, 12.609, 17.705], [-8.782, 11.78, 17.228], [-11.683, 13.447, 20.69], [-11.684, 15.114, 21.935], [-11.683, 15.113, 23.671], [-10.24, 14.279, 24.17], [-11.682, 15.115, 19.434], [-11.682, 15.109, 17.696], [-10.225, 14.277, 17.207], [-13.126, 15.95, 20.69], [-13.126, 17.616, 21.936], [-13.127, 17.616, 23.672], [-11.684, 16.781, 24.169], [-13.123, 17.619, 19.433], [-13.13, 17.612, 17.692], [-11.673, 16.78, 17.186], [-5.906, 8.442, 20.703], [-5.909, 10.109, 21.949], [-5.905, 10.11, 23.683], [-4.46, 9.278, 24.18], [-5.899, 10.113, 19.462], [-5.899, 10.113, 17.728], [-4.457, 9.271, 17.242], [-7.351, 10.944, 20.698], [-7.354, 12.611, 21.946], [-7.35, 12.612, 23.68], [-5.905, 11.779, 24.179], [-7.345, 12.616, 19.458], [-7.345, 12.62, 17.723], [-5.901, 11.783, 17.238], [-8.795, 13.446, 20.695], [-8.798, 15.113, 21.943], [-8.795, 15.114, 23.678], [-7.351, 14.281, 24.178], [-8.793, 15.117, 19.454], [-8.79, 15.124, 17.721], [-7.345, 14.292, 17.239], [-10.24, 15.948, 20.693], [-10.242, 17.616, 21.94], [-10.239, 17.616, 23.675], [-8.796, 16.782, 24.176], [-10.242, 17.617, 19.452], [-10.235, 17.624, 17.719], [-8.789, 16.796, 17.242], [-3.014, 8.44, 20.712], [-3.01, 10.111, 21.951], [-3.013, 10.111, 23.685], [-1.568, 9.276, 24.177], [-3.02, 10.105, 19.475], [-3.021, 10.106, 17.751], [-1.586, 9.272, 17.24], [-4.46, 10.942, 20.715], [-4.456, 12.613, 21.953], [-4.459, 12.613, 23.686], [-3.012, 11.779, 24.179], [-4.463, 12.607, 19.478], [-4.46, 12.605, 17.754], [-3.026, 11.766, 17.254], [-5.905, 13.445, 20.713], [-5.904, 15.115, 21.953], [-5.904, 15.115, 23.686], [-4.458, 14.282, 24.181], [-5.904, 15.111, 19.474], [-5.901, 15.108, 17.748], [-4.465, 14.264, 17.256], [-7.35, 15.948, 20.708], [-7.351, 17.616, 21.952], [-7.35, 17.617, 23.685], [-5.903, 16.784, 24.181], [-7.345, 17.616, 19.468], [-7.344, 17.614, 17.737], [-5.905, 16.769, 17.249], [-5.634, 8.258, 13.884], [-3.758, 5.506, 13.885], [-1.881, 2.752, 13.883], [0.002, -0.003, 13.882], [-8.385, 6.511, 13.898], [-6.507, 3.759, 13.889], [-4.624, 1.003, 13.884], [-11.116, 4.748, 13.888], [-9.238, 1.997, 13.898], [-7.367, -0.75, 13.903], [-9.676, -0.248, 13.944], [-10.688, 7.008, 13.943], [-8.812, 4.256, 13.941], [-6.937, 1.502, 13.942], [-2.312, 0.5, 13.934], [-3.324, 7.76, 13.936], [-11.557, 2.506, 13.941], [-5.058, -1.253, 13.943], [-6.067, 6.0, 13.941], [-4.189, 3.248, 13.936], [-2.311, 0.5, 11.593], [-3.323, 7.757, 11.593], [-11.557, 2.502, 11.593], [-9.679, -0.25, 11.593], [-5.056, -1.251, 11.593], [-6.068, 6.005, 11.593], [-4.19, 3.253, 11.593], [-10.69, 7.006, 11.593], [-8.812, 4.254, 11.593], [-6.934, 1.501, 11.593], [-9.246, 2.002, 11.618], [-7.368, -0.751, 11.618], [-8.379, 6.506, 11.618], [-6.501, 3.753, 11.618], [-1.878, 2.752, 11.618], [-10.112, -2.502, 11.618], [-11.124, 4.754, 11.618], [-4.623, 1.001, 11.618], [-5.634, 8.257, 11.618], [-3.756, 5.505, 11.618], [-1.878, 2.752, 9.26], [-10.112, -2.502, 9.26], [-11.124, 4.754, 9.26], [-9.246, 2.002, 9.26], [-4.623, 1.001, 9.26], [-5.634, 8.257, 9.26], [-3.756, 5.505, 9.26], [-7.368, -0.751, 9.26], [-8.379, 6.506, 9.26], [-6.501, 3.753, 9.26], [-8.812, 4.254, 9.231], [-6.934, 1.501, 9.231], [-5.056, -1.251, 9.231], [-6.068, 6.005, 9.231], [-11.557, 2.502, 9.231], [-9.679, -0.25, 9.231], [-10.69, 7.006, 9.231], [-4.19, 3.253, 9.231], [-2.311, 0.5, 9.231], [-3.323, 7.757, 9.231], [-1.445, 5.004, 6.963], [-9.679, -0.25, 6.963], [-10.69, 7.006, 6.963], [-8.812, 4.254, 6.963], [-4.19, 3.253, 6.963], [-2.311, 0.5, 6.963], [-3.323, 7.757, 6.963], [-6.934, 1.501, 6.963], [-5.056, -1.251, 6.963], [-6.068, 6.005, 6.963], [-8.379, 6.506, 6.907], [-6.501, 3.753, 6.907], [-4.623, 1.001, 6.907], [-5.634, 8.257, 6.907], [-11.124, 4.754, 6.907], [-9.246, 2.002, 6.907], [-7.368, -0.751, 6.907], [-3.756, 5.505, 6.907], [-1.878, 2.752, 6.907], [0.0, 0.0, 6.907]]}}, {"contact_thickness": "5 planes", "contact_strains": [0.0095, -0.0287], "area_A2": 108.44, "weight": 0.5, "values": {"electron_barrier_eV": 0.2, "hole_barrier_eV": 2.177, "work_function_of_slab_underside_eV": 4.079, "vacuum_level_change_on_adding_sheet_eV": -0.384, "rigid_work_of_separation_J_per_m2": 0.4, "spacing_between_outer_planes_A": 3.355}, "largest_force_eV_per_A": 0.007, "structure_from_learned_potential": {"cell_A": [[-2.889, 10.009, 0.0], [-10.113, -2.502, 0.0], [0.0, 0.0, 33.504]], "symbols": ["Mo", "N", "Si", "N", "N", "Si", "N", "Mo", "N", "Si", "N", "N", "Si", "N", "Mo", "N", "Si", "N", "N", "Si", "N", "Mo", "N", "Si", "N", "N", "Si", "N", "Mo", "N", "Si", "N", "N", "Si", "N", "Mo", "N", "Si", "N", "N", "Si", "N", "Mo", "N", "Si", "N", "N", "Si", "N", "Mo", "N", "Si", "N", "N", "Si", "N", "Mo", "N", "Si", "N", "N", "Si", "N", "Mo", "N", "Si", "N", "N", "Si", "N", "Mo", "N", "Si", "N", "N", "Si", "N", "Mo", "N", "Si", "N", "N", "Si", "N", "Mo", "N", "Si", "N", "N", "Si", "N", "Mo", "N", "Si", "N", "N", "Si", "N", "Mo", "N", "Si", "N", "N", "Si", "N", "Zr", "Zr", "Zr", "Zr", "Zr", "Zr", "Zr", "Zr", "Zr", "Zr", "C", "C", "C", "C", "C", "C", "C", "C", "C", "C", "Zr", "Zr", "Zr", "Zr", "Zr", "Zr", "Zr", "Zr", "Zr", "Zr", "C", "C", "C", "C", "C", "C", "C", "C", "C", "C", "Zr", "Zr", "Zr", "Zr", "Zr", "Zr", "Zr", "Zr", "Zr", "Zr", "C", "C", "C", "C", "C", "C", "C", "C", "C", "C", "Zr", "Zr", "Zr", "Zr", "Zr", "Zr", "Zr", "Zr", "Zr", "Zr", "C", "C", "C", "C", "C", "C", "C", "C", "C", "C", "Zr", "Zr", "Zr", "Zr", "Zr", "Zr", "Zr", "Zr", "Zr", "Zr", "C", "C", "C", "C", "C", "C", "C", "C", "C", "C"], "positions_A": [[-21.476, 7.492, 23.017], [-21.475, 9.164, 24.269], [-21.474, 9.165, 26.002], [-20.027, 8.333, 26.504], [-21.472, 9.157, 21.764], [-21.465, 9.153, 20.059], [-20.035, 8.3, 19.548], [-22.921, 9.996, 23.006], [-22.923, 11.665, 24.266], [-22.92, 11.666, 25.999], [-21.473, 10.835, 26.503], [-22.911, 11.667, 21.749], [-22.908, 11.664, 20.037], [-21.473, 10.809, 19.534], [-24.366, 12.5, 22.996], [-24.371, 14.167, 24.261], [-24.366, 14.168, 25.996], [-22.92, 13.336, 26.502], [-24.352, 14.175, 21.736], [-24.351, 14.175, 20.015], [-22.908, 13.327, 19.515], [-18.577, 7.495, 22.996], [-18.577, 9.165, 24.253], [-18.583, 9.162, 25.989], [-17.137, 8.327, 26.486], [-18.582, 9.167, 21.723], [-18.598, 9.164, 20.008], [-17.159, 8.336, 19.429], [-20.025, 9.995, 23.007], [-20.021, 11.666, 24.26], [-20.027, 11.665, 25.995], [-18.58, 10.831, 26.491], [-20.034, 11.663, 21.747], [-20.042, 11.663, 20.041], [-18.613, 10.836, 19.47], [-21.473, 12.495, 23.018], [-21.468, 14.168, 24.268], [-21.472, 14.168, 26.001], [-20.024, 13.334, 26.497], [-21.483, 14.158, 21.77], [-21.48, 14.159, 20.072], [-20.058, 13.328, 19.517], [-22.92, 14.997, 23.022], [-22.916, 16.671, 24.272], [-22.918, 16.671, 26.004], [-21.47, 15.838, 26.502], [-22.925, 16.661, 21.776], [-22.916, 16.658, 20.076], [-21.491, 15.814, 19.556], [-15.697, 7.495, 22.979], [-15.698, 9.164, 24.237], [-15.696, 9.161, 25.975], [-14.254, 8.327, 26.485], [-15.704, 9.159, 21.697], [-15.69, 9.156, 19.977], [-14.227, 8.33, 19.488], [-17.138, 9.998, 22.977], [-17.139, 11.666, 24.236], [-17.14, 11.663, 25.974], [-15.697, 10.829, 26.481], [-17.138, 11.664, 21.688], [-17.136, 11.654, 19.963], [-15.67, 10.822, 19.448], [-18.579, 12.501, 22.978], [-18.581, 14.168, 24.24], [-18.584, 14.165, 25.978], [-17.141, 13.33, 26.48], [-18.575, 14.172, 21.686], [-18.585, 14.158, 19.959], [-17.122, 13.325, 19.417], [-20.022, 15.003, 22.985], [-20.023, 16.671, 24.246], [-20.028, 16.668, 25.984], [-18.584, 15.833, 26.483], [-20.019, 16.677, 21.701], [-20.037, 16.667, 19.978], [-18.584, 15.836, 19.409], [-12.808, 7.496, 22.988], [-12.815, 9.163, 24.255], [-12.809, 9.163, 25.99], [-11.364, 8.331, 26.5], [-12.799, 9.173, 21.726], [-12.794, 9.178, 20.006], [-11.347, 8.341, 19.509], [-14.253, 9.998, 22.98], [-14.259, 11.665, 24.247], [-14.254, 11.664, 25.983], [-12.81, 10.832, 26.495], [-14.252, 11.673, 21.717], [-14.243, 11.683, 19.997], [-12.793, 10.856, 19.504], [-15.698, 12.498, 22.978], [-15.702, 14.166, 24.243], [-15.698, 14.166, 25.98], [-14.255, 13.332, 26.492], [-15.706, 14.168, 21.716], [-15.691, 14.18, 20.001], [-14.24, 13.363, 19.505], [-17.144, 15.0, 22.979], [-17.145, 16.669, 24.24], [-17.142, 16.668, 25.977], [-15.699, 15.833, 26.488], [-17.154, 16.667, 21.712], [-17.137, 16.672, 19.998], [-15.682, 15.855, 19.511], [-5.634, 8.259, 16.42], [-3.773, 5.522, 16.416], [-1.892, 2.769, 16.399], [-0.002, 0.004, 16.403], [-8.375, 6.497, 16.395], [-6.482, 3.735, 16.395], [-4.603, 0.987, 16.415], [-11.117, 4.75, 16.403], [-9.249, 1.999, 16.399], [-7.376, -0.751, 16.392], [-9.673, -0.257, 16.386], [-10.691, 7.006, 16.384], [-8.814, 4.261, 16.387], [-6.928, 1.51, 16.39], [-2.314, 0.507, 16.389], [-3.324, 7.754, 16.391], [-11.554, 2.494, 16.388], [-5.044, -1.242, 16.396], [-6.055, 6.012, 16.392], [-4.186, 3.261, 16.389], [-2.311, 0.5, 14.086], [-3.323, 7.757, 14.086], [-11.557, 2.502, 14.086], [-9.679, -0.25, 14.086], [-5.056, -1.251, 14.086], [-6.068, 6.005, 14.086], [-4.19, 3.253, 14.086], [-10.69, 7.006, 14.086], [-8.812, 4.254, 14.086], [-6.934, 1.501, 14.086], [-9.246, 2.002, 14.119], [-7.368, -0.751, 14.119], [-8.379, 6.506, 14.119], [-6.501, 3.753, 14.119], [-1.878, 2.752, 14.119], [-10.112, -2.502, 14.119], [-11.124, 4.754, 14.119], [-4.623, 1.001, 14.119], [-5.634, 8.257, 14.119], [-3.756, 5.505, 14.119], [-1.878, 2.752, 11.728], [-10.112, -2.502, 11.728], [-11.124, 4.754, 11.728], [-9.246, 2.002, 11.728], [-4.623, 1.001, 11.728], [-5.634, 8.257, 11.728], [-3.756, 5.505, 11.728], [-7.368, -0.751, 11.728], [-8.379, 6.506, 11.728], [-6.501, 3.753, 11.728], [-8.812, 4.254, 11.719], [-6.934, 1.501, 11.719], [-5.056, -1.251, 11.719], [-6.068, 6.005, 11.719], [-11.557, 2.502, 11.719], [-9.679, -0.25, 11.719], [-10.69, 7.006, 11.719], [-4.19, 3.253, 11.719], [-2.311, 0.5, 11.719], [-3.323, 7.757, 11.719], [-1.445, 5.004, 9.387], [-9.679, -0.25, 9.387], [-10.69, 7.006, 9.387], [-8.812, 4.254, 9.387], [-4.19, 3.253, 9.387], [-2.311, 0.5, 9.387], [-3.323, 7.757, 9.387], [-6.934, 1.501, 9.387], [-5.056, -1.251, 9.387], [-6.068, 6.005, 9.387], [-8.379, 6.506, 9.35], [-6.501, 3.753, 9.35], [-4.623, 1.001, 9.35], [-5.634, 8.257, 9.35], [-11.124, 4.754, 9.35], [-9.246, 2.002, 9.35], [-7.368, -0.751, 9.35], [-3.756, 5.505, 9.35], [-1.878, 2.752, 9.35], [0.0, 0.0, 9.35], [-11.124, 4.754, 7.079], [-9.246, 2.002, 7.079], [-7.368, -0.751, 7.079], [-8.379, 6.506, 7.079], [-3.756, 5.505, 7.079], [-1.878, 2.752, 7.079], [-10.112, -2.502, 7.079], [-6.501, 3.753, 7.079], [-4.623, 1.001, 7.079], [-5.634, 8.257, 7.079], [-5.056, -1.251, 7.0], [-6.068, 6.005, 7.0], [-4.19, 3.253, 7.0], [-2.311, 0.5, 7.0], [-10.69, 7.006, 7.0], [-8.812, 4.254, 7.0], [-6.934, 1.501, 7.0], [-3.323, 7.757, 7.0], [-1.445, 5.004, 7.0], [-9.679, -0.25, 7.0]]}, "structure_after_dft": {"cell_A": [[-2.889, 10.009, 0.0], [-10.113, -2.502, 0.0], [0.0, 0.0, 33.504]], "symbols": ["Mo", "N", "Si", "N", "N", "Si", "N", "Mo", "N", "Si", "N", "N", "Si", "N", "Mo", "N", "Si", "N", "N", "Si", "N", "Mo", "N", "Si", "N", "N", "Si", "N", "Mo", "N", "Si", "N", "N", "Si", "N", "Mo", "N", "Si", "N", "N", "Si", "N", "Mo", "N", "Si", "N", "N", "Si", "N", "Mo", "N", "Si", "N", "N", "Si", "N", "Mo", "N", "Si", "N", "N", "Si", "N", "Mo", "N", "Si", "N", "N", "Si", "N", "Mo", "N", "Si", "N", "N", "Si", "N", "Mo", "N", "Si", "N", "N", "Si", "N", "Mo", "N", "Si", "N", "N", "Si", "N", "Mo", "N", "Si", "N", "N", "Si", "N", "Mo", "N", "Si", "N", "N", "Si", "N", "Zr", "Zr", "Zr", "Zr", "Zr", "Zr", "Zr", "Zr", "Zr", "Zr", "C", "C", "C", "C", "C", "C", "C", "C", "C", "C", "Zr", "Zr", "Zr", "Zr", "Zr", "Zr", "Zr", "Zr", "Zr", "Zr", "C", "C", "C", "C", "C", "C", "C", "C", "C", "C", "Zr", "Zr", "Zr", "Zr", "Zr", "Zr", "Zr", "Zr", "Zr", "Zr", "C", "C", "C", "C", "C", "C", "C", "C", "C", "C", "Zr", "Zr", "Zr", "Zr", "Zr", "Zr", "Zr", "Zr", "Zr", "Zr", "C", "C", "C", "C", "C", "C", "C", "C", "C", "C", "Zr", "Zr", "Zr", "Zr", "Zr", "Zr", "Zr", "Zr", "Zr", "Zr", "C", "C", "C", "C", "C", "C", "C", "C", "C", "C"], "positions_A": [[-21.486, 7.482, 23.114], [-21.485, 9.151, 24.356], [-21.485, 9.151, 26.089], [-20.039, 8.318, 26.583], [-21.485, 9.148, 21.875], [-21.481, 9.145, 20.147], [-20.045, 8.302, 19.658], [-22.931, 9.984, 23.109], [-22.932, 11.653, 24.354], [-22.93, 11.653, 26.088], [-21.484, 10.82, 26.583], [-22.926, 11.653, 21.869], [-22.924, 11.651, 20.136], [-21.484, 10.807, 19.652], [-24.376, 12.487, 23.104], [-24.379, 14.154, 24.351], [-24.376, 14.155, 26.085], [-22.93, 13.322, 26.583], [-24.369, 14.158, 21.863], [-24.369, 14.158, 20.127], [-22.926, 13.316, 19.643], [-18.593, 7.482, 23.102], [-18.591, 9.151, 24.346], [-18.594, 9.15, 26.081], [-17.15, 8.315, 26.574], [-18.596, 9.151, 21.854], [-18.605, 9.15, 20.12], [-17.161, 8.32, 19.597], [-20.039, 9.984, 23.109], [-20.035, 11.653, 24.351], [-20.039, 11.653, 26.085], [-18.594, 10.818, 26.577], [-20.044, 11.651, 21.867], [-20.049, 11.652, 20.138], [-18.611, 10.822, 19.62], [-21.485, 12.485, 23.114], [-21.48, 14.156, 24.354], [-21.484, 14.156, 26.088], [-20.038, 13.321, 26.58], [-21.49, 14.15, 21.876], [-21.49, 14.152, 20.151], [-20.055, 13.318, 19.643], [-22.93, 14.987, 23.116], [-22.927, 16.658, 24.356], [-22.929, 16.658, 26.089], [-21.483, 15.824, 26.582], [-22.933, 16.652, 21.878], [-22.93, 16.651, 20.153], [-21.495, 15.812, 19.656], [-15.707, 7.483, 23.093], [-15.708, 9.15, 24.338], [-15.707, 9.15, 26.074], [-14.264, 8.315, 26.573], [-15.709, 9.149, 21.843], [-15.705, 9.147, 20.106], [-14.252, 8.318, 19.628], [-17.151, 9.985, 23.093], [-17.151, 11.652, 24.338], [-17.151, 11.652, 26.074], [-15.708, 10.817, 26.572], [-17.15, 11.653, 21.838], [-17.15, 11.647, 20.098], [-15.695, 10.815, 19.61], [-18.594, 12.488, 23.094], [-18.594, 14.155, 24.339], [-18.595, 14.154, 26.075], [-17.152, 13.319, 26.571], [-18.592, 14.157, 21.837], [-18.598, 14.15, 20.096], [-17.143, 13.317, 19.592], [-20.038, 14.99, 23.097], [-20.037, 16.657, 24.342], [-20.04, 16.656, 26.078], [-18.595, 15.822, 26.572], [-20.037, 16.659, 21.843], [-20.047, 16.655, 20.103], [-18.596, 15.824, 19.586], [-12.819, 7.483, 23.1], [-12.822, 9.15, 24.348], [-12.819, 9.151, 26.082], [-11.374, 8.317, 26.581], [-12.813, 9.155, 21.858], [-12.813, 9.158, 20.121], [-11.368, 8.321, 19.638], [-14.263, 9.985, 23.096], [-14.266, 11.652, 24.345], [-14.263, 11.652, 26.08], [-12.819, 10.819, 26.58], [-14.261, 11.656, 21.854], [-14.259, 11.662, 20.119], [-12.813, 10.83, 19.638], [-15.708, 12.487, 23.095], [-15.71, 14.154, 24.342], [-15.708, 14.154, 26.077], [-14.264, 13.32, 26.578], [-15.709, 14.156, 21.852], [-15.704, 14.162, 20.117], [-14.257, 13.334, 19.64], [-17.152, 14.989, 23.094], [-17.154, 16.657, 24.34], [-17.152, 16.656, 26.075], [-15.709, 15.822, 26.576], [-17.156, 16.656, 21.848], [-17.149, 16.659, 20.113], [-15.7, 15.832, 19.639], [-5.634, 8.258, 16.257], [-3.762, 5.51, 16.253], [-1.883, 2.757, 16.244], [-0.001, 0.002, 16.24], [-8.377, 6.503, 16.239], [-6.494, 3.748, 16.243], [-4.616, 0.997, 16.252], [-11.124, 4.754, 16.24], [-9.247, 2.002, 16.241], [-7.37, -0.751, 16.239], [-9.679, -0.254, 16.3], [-10.692, 7.005, 16.298], [-8.814, 4.256, 16.3], [-6.934, 1.504, 16.304], [-2.313, 0.502, 16.305], [-3.324, 7.756, 16.306], [-11.557, 2.498, 16.304], [-5.054, -1.25, 16.307], [-6.065, 6.006, 16.306], [-4.189, 3.254, 16.305], [-2.311, 0.5, 13.945], [-3.323, 7.757, 13.945], [-11.557, 2.502, 13.945], [-9.679, -0.25, 13.945], [-5.056, -1.251, 13.945], [-6.068, 6.005, 13.945], [-4.19, 3.253, 13.945], [-10.69, 7.006, 13.945], [-8.812, 4.254, 13.945], [-6.934, 1.501, 13.945], [-9.246, 2.002, 13.98], [-7.368, -0.751, 13.98], [-8.379, 6.506, 13.98], [-6.501, 3.753, 13.98], [-1.878, 2.752, 13.98], [-10.112, -2.502, 13.98], [-11.124, 4.754, 13.98], [-4.623, 1.001, 13.98], [-5.634, 8.257, 13.98], [-3.756, 5.505, 13.98], [-1.878, 2.752, 11.599], [-10.112, -2.502, 11.599], [-11.124, 4.754, 11.599], [-9.246, 2.002, 11.599], [-4.623, 1.001, 11.599], [-5.634, 8.257, 11.599], [-3.756, 5.505, 11.599], [-7.368, -0.751, 11.599], [-8.379, 6.506, 11.599], [-6.501, 3.753, 11.599], [-8.812, 4.254, 11.597], [-6.934, 1.501, 11.597], [-5.056, -1.251, 11.597], [-6.068, 6.005, 11.597], [-11.557, 2.502, 11.597], [-9.679, -0.25, 11.597], [-10.69, 7.006, 11.597], [-4.19, 3.253, 11.597], [-2.311, 0.5, 11.597], [-3.323, 7.757, 11.597], [-1.445, 5.004, 9.253], [-9.679, -0.25, 9.253], [-10.69, 7.006, 9.253], [-8.812, 4.254, 9.253], [-4.19, 3.253, 9.253], [-2.311, 0.5, 9.253], [-3.323, 7.757, 9.253], [-6.934, 1.501, 9.253], [-5.056, -1.251, 9.253], [-6.068, 6.005, 9.253], [-8.379, 6.506, 9.215], [-6.501, 3.753, 9.215], [-4.623, 1.001, 9.215], [-5.634, 8.257, 9.215], [-11.124, 4.754, 9.215], [-9.246, 2.002, 9.215], [-7.368, -0.751, 9.215], [-3.756, 5.505, 9.215], [-1.878, 2.752, 9.215], [0.0, 0.0, 9.215], [-11.124, 4.754, 6.953], [-9.246, 2.002, 6.953], [-7.368, -0.751, 6.953], [-8.379, 6.506, 6.953], [-3.756, 5.505, 6.953], [-1.878, 2.752, 6.953], [-10.112, -2.502, 6.953], [-6.501, 3.753, 6.953], [-4.623, 1.001, 6.953], [-5.634, 8.257, 6.953], [-5.056, -1.251, 6.891], [-6.068, 6.005, 6.891], [-4.19, 3.253, 6.891], [-2.311, 0.5, 6.891], [-10.69, 7.006, 6.891], [-8.812, 4.254, 6.891], [-6.934, 1.501, 6.891], [-3.323, 7.757, 6.891], [-1.445, 5.004, 6.891], [-9.679, -0.25, 6.891]]}}], "notes_on_the_results": {"notes": ["in the slab's own method the sheet's conduction edge lies at +0.08 eV from the Fermi level, so with 0.1 eV of smearing electrons enter that band and hold the Fermi level there; the electron barrier uses HSE06's edge with its spin–orbit shift, which lies at +0.07 eV from that one"]}, "run_times": ["starting structure from the learned potential PET-MAD, 2 runs (185 to 205 atoms): 129 to 155 s each on 16 vCPUs (AMD EPYC).", "r²SCAN+rVV10 relaxation in our DFT code, 2 runs (185 to 205 atoms): 799 to 1,753 s each on 60 vCPUs (AMD EPYC).", "r²SCAN+rVV10 single point in our DFT code, 2 runs (185 to 205 atoms): 319 to 346 s each on 60 vCPUs (AMD EPYC).", "r²SCAN+rVV10 single points on the whole and its two parts in our DFT code, 2 runs (185 to 205 atoms): 175 to 352 s each on 60 vCPUs (AMD EPYC)."]}